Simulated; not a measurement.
{"formula": "Ba4AgI2Br", "space_group": "P2/m", "property": "magnetic ground state among collinear orders", "method": {"name": "r²SCAN+rVV10", "program": "dft", "known_error": "On oxides and halides that come out as metals without a U in our tests, it told rightly whether a magnet has a net moment or is an antiferromagnet in 25 of 44, and gave moments to 32 of 38 that have no magnetic order. Its competing phases and elements may have used any of our builds. Put on one zero, their energies agreed within 0.13 meV per atom in nine of ten, but about one magnetic run in fifty ended in another state."}, "notes": ["The moments are spins alone, and a site's is that within a sphere whose radius is about 0.4 of its atom's shortest bond.", "A label such as Ba1 counts that element's sites, in the structure's order.", "The values leave out spin–orbit coupling.", "Without a U, r²SCAN+rVV10 can turn an insulating oxide or halide with moments into a metal.", "r²SCAN+rVV10 can give a metal moments that are too large, or that the real one lacks, and can choose the wrong order."], "caution": "Some of these results are doubtful; see the notes after them.", "values": {"magnetic_order": "antiferromagnetic", "kind_of_order_is_decided_in_this_method": true, "net_moment_μB_per_formula_unit": 0.0, "site_moments_μB": {"Ag": [0.13, -0.13], "Ba1": [0.08, -0.08]}, "list_of_orders": [{"order": "the ground state's order", "energy_meV_per_magnetic_atom": -40}, {"order": "parallel spins", "energy_meV_per_magnetic_atom": 0}, {"order": "no moments", "energy_meV_per_magnetic_atom": 59}]}, "structure": {"cell": {"a": 8.341, "b": 4.68, "c": 8.741, "beta": 107.87}, "sites": [["Ag", "1a", 0, 0, 0], ["Ba", "2m", 0.2528, 0, 0.7706], ["Ba", "2n", 0.2333, 0.5, 0.223], ["I", "1f", 0, 0.5, 0.5], ["I", "1g", 0.5, 0, 0.5], ["Br", "1e", 0.5, 0.5, 0]], "relaxed_in": "r²SCAN+rVV10", "starting_structure": "a calculated one from the Alexandria database"}, "ground_state": {"method": "r²SCAN+rVV10", "program": "dft", "energy_above_hull_meV_per_atom": 35}, "notes_on_the_results": {"notes": ["By their coarse meshes of k-points, the list's energies can be several meV off.", "Spins are opposed in all of the Ag–Ag pairs at 4.68 Å. The spins form alternating (010) layers, 4.7 Å apart.", "This is the lowest state found from six collinear starts. The list's distances and energies, per Ag, are from rougher runs with fewer k-points, on the structure relaxed from parallel spins. With the two compared states relaxed and with the full k-points, this state lies 45 meV per Ag below parallel spins. Most of the moment lies outside the spheres of the atoms that count as magnetic, so these energies aren't couplings between those atoms' spins."]}}